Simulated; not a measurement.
{"material": "amorphous Al₅₄Ti₄₆ oxide", "family": "amorphous high-κ oxides", "design": {"base": "Al", "second": "Ti", "second_percent": 46, "third": null, "third_percent": 0, "fourth": null, "fourth_percent": 0, "nitrogen": 0}, "nominal_atomic_percent": {"Al": 19.78, "O": 63.37, "Ti": 16.85}, "method": "One cell of this glass, which learned potentials quenched from the melt and DFT then relaxed. One cell's values scatter about the glass's. Springs kept the hot anions from pairing. So fast a quench leaves more disorder than a real glass has, and the composition may really crystallise or unmix. VASP then calculated the cells in r²SCAN+rVV10 at one k-point, without spin. A cell counts as relaxed if no force is over 0.15 eV/Å. A learned potential proposes how the ions follow a strain or a field, and directions in which it slides are pinned. That can leave one cell's modulus a fifth too high. The moduli are Voigt's averages, an upper bound. Neighbours are counted within 1.32 times the cation's usual distance to its three nearest anions, and their means are over the cations. The mean bond length averages each kind of bond's median. The formation energy is from the elements' crystals and molecules, whose runs had their own cutoff and k-meshes, with no correction. The electrons' responses are plain r²SCAN's. The spectrum is of independent electrons on a finer mesh, with the empty bands raised by HSE06's shift. Tauc's line is fitted where α is 30,000 to 200,000 per cm, and no gap is given where it ends well below the cells' lowest transitions. The index is at 633 nm, from ε∞ in a finite field, with that spectrum's dispersion.", "check_against_measurements": {"summary": "Against measurements on dense films and bulk glasses of oxides and oxynitrides, this method's mean error, and its root-mean-square error in a change, were: density 1% low and 5% (45 cases); Young's modulus 18% low and 21% (29 cases); index 1% high and 3% (34 cases); dielectric constant κ 3% low and 37% (76 cases); Tauc gap 13% low and 23% (31 cases, and 1 with no value). Over amorphous materials of all sorts, they were 1% high and 2% for 50 bond lengths, and 1% high and 13% for 53 coordination numbers. No formation energy or thermal conductivity was compared.", "properties": {"density": {"bar": "met", "least_change_taken_as_resolved": "12%"}, "Young's modulus": {"bar": "missed, with an error in a change of 21% (23% among films), against a bar of 11% and 64% for predicting no change", "least_change_taken_as_resolved": "26%"}, "refractive index": {"bar": "missed, with an error in a change of 4.1% among films, against a bar of 3.5% and 19% for predicting no change", "least_change_taken_as_resolved": "7%"}, "dielectric constant κ": {"bar": "missed, with an error in a change of 37% (45% among films), against a bar of 15% and 90% for predicting no change", "least_change_taken_as_resolved": "57%"}, "Tauc gap": {"bar": "missed, with an error in a change of 23%, against a bar of 9% and 39% for predicting no change", "least_change_taken_as_resolved": "26%"}, "mean bond length": {"bar": "missed, with an error in a change of 2.7% among films, against a bar of 2% and 22% for predicting no change", "least_change_taken_as_resolved": "4%"}, "mean coordination number": {"bar": "missed, with an error in a change of 13% (15% among films), against a bar of 10% and 69% for predicting no change", "least_change_taken_as_resolved": "17%"}}}, "atoms_in_the_cell": {"Al": 20, "O": 64, "Ti": 17}, "density_g_per_cm3": 3.533, "youngs_modulus_gpa": 133.311, "mean_coordination": 5.054, "mean_bond_length_angstrom": 1.873, "formation_energy_ev_per_atom": -3.259, "static_dielectric_constant": 14.366, "refractive_index": 2.027, "tauc_gap_ev": 4.262, "bulk_modulus_gpa": 124.917, "shear_modulus_gpa": 50.415, "electronic_dielectric_constant": 3.939, "hse06_gap_between_levels_at_gamma_ev": 4.231, "failures": [], "structure_from_the_learned_potential": {"cubic_cell_side_angstrom": 10.384, "positions_angstrom": {"Al": [[0.903, 3.421, 9.757], [8.745, 5.024, 0.521], [8.936, 1.607, 5.497], [3.388, 7.306, 2.026], [8.701, 8.758, 8.144], [6.879, 8.74, 2.868], [6.989, 5.851, 8.728], [9.645, 1.12, 8.503], [3.756, 10.116, 3.186], [1.473, 2.573, 6.95], [7.293, 3.762, 3.385], [0.12, 9.07, 6.183], [6.925, 8.336, 0.098], [5.788, 0.946, 4.344], [5.887, 5.881, 1.39], [2.247, 0.943, 1.233], [9.245, 9.878, 0.867], [1.776, 4.35, 2.296], [3.383, 5.123, 10.192], [5.634, 8.676, 7.645]], "O": [[5.977, 2.495, 3.597], [8.439, 1.696, 7.315], [4.043, 0.852, 4.639], [4.211, 6.765, 3.465], [3.799, 8.98, 1.709], [9.262, 7.715, 6.756], [1.826, 4.64, 0.478], [0.694, 2.113, 8.519], [8.426, 3.871, 1.973], [1.82, 0.039, 2.773], [6.066, 1.616, 8.926], [2.36, 6.644, 6.387], [5.954, 4.514, 2.38], [1.117, 2.175, 0.769], [0.526, 3.252, 2.964], [0.589, 7.274, 8.765], [1.808, 8.978, 6.879], [9.84, 6.313, 1.148], [1.818, 4.005, 5.782], [9.91, 0.084, 5.072], [5.169, 7.806, 6.158], [7.204, 9.593, 7.706], [7.598, 7.878, 4.26], [5.653, 9.857, 3.384], [0.03, 2.559, 5.87], [9.177, 5.765, 3.821], [9.745, 8.617, 2.217], [5.037, 0.015, 6.922], [7.044, 5.475, 0.131], [0.379, 8.217, 4.451], [4.227, 6.237, 0.858], [6.374, 2.072, 1.113], [3.206, 8.921, 4.584], [3.971, 8.67, 8.368], [9.589, 0.766, 2.259], [2.974, 0.439, 10.068], [8.641, 8.496, 9.916], [5.767, 4.603, 8.286], [1.641, 7.302, 1.912], [2.236, 1.09, 6.481], [2.454, 7.962, 10.068], [8.789, 5.567, 8.931], [6.491, 7.511, 1.641], [4.369, 3.607, 10.343], [5.809, 2.735, 6.638], [9.702, 5.256, 6.091], [1.231, 5.478, 3.578], [6.373, 7.498, 8.938], [9.667, 3.586, 0.018], [4.39, 5.183, 5.854], [5.7, 9.656, 10.143], [3.854, 1.271, 2.021], [7.516, 9.739, 1.423], [7.178, 5.983, 6.885], [6.98, 4.971, 4.73], [3.232, 5.875, 8.605], [3.22, 3.196, 7.856], [0.952, 4.58, 8.237], [9.932, 9.937, 7.754], [8.732, 0.877, 10.057], [7.242, 0.825, 5.32], [8.659, 2.986, 4.357], [3.384, 3.857, 2.591], [0.537, 9.608, 0.26]], "Ti": [[10.379, 4.095, 4.753], [6.663, 1.036, 7.122], [2.399, 7.67, 8.109], [3.817, 9.333, 10.199], [0.193, 9.852, 3.404], [4.804, 2.936, 2.097], [3.84, 7.235, 5.139], [0.052, 6.86, 3.032], [10.122, 5.85, 7.801], [9.775, 2.551, 1.709], [0.648, 7.822, 0.31], [6.826, 0.817, 0.113], [6.04, 4.554, 6.256], [8.159, 6.509, 5.271], [2.887, 4.927, 6.922], [4.881, 3.049, 8.648], [3.344, 10.234, 6.099]]}}, "structure_relaxed_by_dft": {"cubic_cell_side_angstrom": 10.376, "positions_angstrom": {"Al": [[0.9, 3.41, 9.753], [8.725, 5.02, 0.508], [8.932, 1.599, 5.503], [3.374, 7.313, 2.022], [8.703, 8.733, 8.14], [6.882, 8.738, 2.867], [6.973, 5.844, 8.728], [9.656, 1.097, 8.501], [3.758, 10.117, 3.183], [1.485, 2.568, 6.952], [7.292, 3.766, 3.39], [0.121, 9.049, 6.173], [6.922, 8.342, 0.096], [5.789, 0.946, 4.345], [5.865, 5.893, 1.395], [2.259, 0.96, 1.253], [9.236, 9.88, 0.875], [1.772, 4.356, 2.301], [3.366, 5.131, 10.179], [5.634, 8.664, 7.635]], "O": [[5.991, 2.49, 3.59], [8.446, 1.676, 7.321], [4.044, 0.852, 4.648], [4.223, 6.755, 3.44], [3.788, 8.985, 1.703], [9.253, 7.699, 6.743], [1.815, 4.639, 0.482], [0.704, 2.1, 8.519], [8.421, 3.879, 1.975], [1.818, 0.041, 2.775], [6.069, 1.629, 8.924], [2.38, 6.639, 6.361], [5.952, 4.524, 2.39], [1.112, 2.177, 0.778], [0.526, 3.254, 2.968], [0.586, 7.255, 8.739], [1.815, 8.956, 6.86], [9.826, 6.306, 1.145], [1.805, 4.001, 5.761], [9.896, 0.074, 5.079], [5.165, 7.793, 6.151], [7.207, 9.578, 7.713], [7.596, 7.879, 4.258], [5.655, 9.856, 3.378], [0.038, 2.536, 5.878], [9.169, 5.761, 3.818], [9.711, 8.622, 2.228], [5.054, 0.01, 6.907], [7.016, 5.459, 0.137], [0.376, 8.219, 4.443], [4.212, 6.253, 0.845], [6.373, 2.091, 1.11], [3.216, 8.914, 4.566], [3.975, 8.669, 8.356], [9.577, 0.77, 2.258], [2.986, 0.456, 10.077], [8.645, 8.484, 9.914], [5.762, 4.592, 8.291], [1.628, 7.32, 1.898], [2.245, 1.083, 6.485], [2.445, 7.972, 10.043], [8.771, 5.558, 8.939], [6.484, 7.515, 1.637], [4.354, 3.617, 10.342], [5.814, 2.728, 6.634], [9.678, 5.238, 6.09], [1.222, 5.49, 3.566], [6.364, 7.496, 8.936], [9.656, 3.584, 0.018], [4.391, 5.16, 5.841], [5.698, 9.66, 10.128], [3.86, 1.283, 2.041], [7.506, 9.74, 1.416], [7.17, 5.968, 6.892], [6.979, 4.97, 4.733], [3.217, 5.87, 8.586], [3.212, 3.197, 7.847], [0.943, 4.562, 8.236], [9.94, 9.909, 7.752], [8.738, 0.872, 10.047], [7.241, 0.828, 5.322], [8.663, 2.99, 4.367], [3.38, 3.865, 2.59], [0.533, 9.598, 0.261]], "Ti": [[10.365, 4.07, 4.752], [6.668, 1.026, 7.124], [2.401, 7.658, 8.102], [3.818, 9.331, 10.187], [0.185, 9.844, 3.408], [4.809, 2.96, 2.103], [3.841, 7.227, 5.118], [0.034, 6.856, 3.008], [10.101, 5.824, 7.792], [9.759, 2.561, 1.709], [0.631, 7.817, 0.291], [6.83, 0.829, 0.116], [6.042, 4.54, 6.259], [8.15, 6.492, 5.264], [2.884, 4.919, 6.888], [4.875, 3.042, 8.658], [3.345, 10.214, 6.095]]}}, "run_times": ["melt and quench on the learned potential PET-MAD-S 1.6 (with VASP's single points, to correct its pressure), 6 runs (101 atoms): 3,215 to 3,490 s each on 4 vCPUs (Intel Xeon).", "r²SCAN+rVV10 relaxation in VASP, 6 runs (101 atoms): 420 to 5,293 s each on 16 vCPUs (AMD EPYC, Intel Xeon).", "r²SCAN response to a field in VASP, 4 runs (101 atoms): 870 to 1,625 s each on 16 vCPUs (AMD EPYC, Intel Xeon).", "r²SCAN+rVV10 force constants in VASP, 4 runs (101 atoms): 547 to 1,170 s each on 16 vCPUs (AMD EPYC, Intel Xeon).", "r²SCAN+rVV10 elastic constants in VASP, 6 runs (101 atoms): 766 to 2,235 s each on 16 vCPUs (AMD EPYC, Intel Xeon).", "HSE06 levels in VASP, 4 runs (101 atoms): 155 to 399 s each on 16 vCPUs (AMD EPYC, Intel Xeon).", "r²SCAN optical spectrum in VASP, 4 runs (101 atoms): 462 to 863 s each on 16 vCPUs (AMD EPYC, Intel Xeon)."]}